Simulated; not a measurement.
{"series": "The hop of an interstitial W in crystals with a gap, at the charge 0", "what_changes": "the host", "about": "These values are gathered from the members' own records, and the series may have further members that aren't given here. A pair of members is compared in the methods that have both. The methods disagree on it if two put it in opposite orders, each by more than any stated margin, and it's otherwise too close to tell if one is within that margin. Signs are counted likewise. A percentage is null where the mean size is within the margin. Agreement between methods doesn't show that they're right.", "quantities": [{"quantity": "the migration volume, in Å³", "methods_and_checks": ["Plane-wave PAW DFT, from supercells' stresses, with each method on its own lattice. This kind missed its check against measurements. The main methods missed five measured migration volumes, all small, by 93% of their mean size on average. Only one was in a host with a gap, germanium, where r²SCAN has the right sign but over twice the size. No saddle's anisotropy was checked. A migration volume can depend on the supercell's size, mostly in oxides and Ge. In r²SCAN a larger supercell changed 13 of 77 migration volumes by over 10% and 0.5 Å³, with a median of 19% among those. Ten of them were among the 32 in oxides, and two among the five in Ge."], "members": [{"member": "4H-SiC", "note": "The atom that moves most is Si.", "r²SCAN": 6.2, "HSE06": 6.4, "PBEsol": 5.8}, {"member": "SiGe ordered as zinc blende", "note": "By the search, a change of spin on the way could lower the barrier.", "r²SCAN": 16.0}, {"member": "diamond", "note": "The atom that moves most is C.", "r²SCAN": 3.1, "HSE06": 3.1, "PBEsol": 2.9}, {"member": "germanium", "note": "By the search, a change of spin on the way could lower the barrier."}, {"member": "silicon", "note": "By the search, a change of spin on the way could lower the barrier.", "r²SCAN": 16.2, "HSE06": 16.1, "PBEsol": 15.9}, {"member": "zinc-blende AlAs", "note": "By the search, a change of spin on the way could lower the barrier.", "r²SCAN": 16.5, "HSE06": 16.0, "PBEsol": 15.4}, {"member": "zinc-blende GaAs", "note": "By the search, a change of spin on the way could lower the barrier.", "r²SCAN": 18.2, "PBEsol": 18.0}, {"member": "zinc-blende GaP", "note": "By the search, a change of spin on the way could lower the barrier.", "r²SCAN": 17.3}]}]}